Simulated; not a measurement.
{"series": "Core levels of the products of the adsorption of oxidants on α-cristobalite SiO₂(101) with 4.9 OCH₃ per nm²", "what_changes": "the oxidant", "about": "These values are gathered from the members' own records, and the series may have further members that aren't given here. A pair of members is compared in the methods that have both. The methods disagree on it if two put it in opposite orders, each by more than any stated margin, and it's otherwise too close to tell if one is within that margin. Signs are counted likewise. A percentage is null where the mean size is within the margin. Agreement between methods doesn't show that they're right.", "quantities": [{"quantity": "O 1s binding energy from the clean face's vacuum level, in eV", "methods_and_checks": ["Plane-wave PAW DFT in VASP 6.6.1, as the difference of total energies with and without a core hole, corrected on a surface for the hole's periodic images. Each functional takes the same structure, which r²SCAN+rVV10 in our DFT code relaxed, mostly from a learned potential's proposal. Each element's binding energies are tied to one measured line, so the functionals' agreement on their size shows little, and it's their changes between members that test them. The runs have a frozen core, and on our test molecules r²SCAN's 2p shifts of Al, Si, P and S were on average 6 to 7% larger than all-electron PySCF's, by up to 0.6 eV, and some metals' were off by as large a share or more. A small shift whose initial- and final-state parts nearly cancel can be off by a larger one. A member with unlike atoms of an element gives the sort that its note names. Unless the quantity names an element, that atom can be of another element from one member to the next, as the one that binds comes first. Outside metals each face has its own zero, its vacuum level, so a change of binding energy between faces includes that of their potentials, and spectra wouldn't show it as it stands. Members can differ in their site and coverage, and their own records have the known errors."], "members": [{"member": "H2O", "note": "1s of O in OH, bonded to H, and to C of the surface; its sort is unchecked against measurements", "r²SCAN": 537.7, "HSE06": 537.68, "PBEsol": 537.75}, {"member": "O2", "note": "1s of O in HO2, bonded to O, and to C of the surface; its own record has a doubt; its sort is unchecked against measurements. Its energy was slow to settle, probably as electrons drifted into a level that the hole pulls down, so every functional's value may include some or all of that transfer.", "HSE06": 538.83, "PBEsol": 538.82}]}]}